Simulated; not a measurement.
{"material": "amorphous SiO₂/largely crystalline HfO₂ with an oxide layer of 75% Ca and 25% Sc", "family": "dipole layers between amorphous silica and largely crystalline hafnia", "design": {"dopant": "Ca", "codopant": "Sc", "share": 25}, "added_cations_1e14_per_cm2": {"Ca": 5.44, "Sc": 1.81}, "method": "Learned potentials made this structure. NEP89 quenched the two films, and PET-MAD relaxed them, and then, with every mass set to 25 u, melted the middle of the stack at 5000 K, held it at 3200 K for 4.5 ps, cooled it to 1400 K in 9 ps and then to 100 K, and relaxed it. r²SCAN at 500 eV (PAW, Γ point, dipole correction) then relaxed it for up to 12 steps, towards 0.12 eV/Å. Atoms tagged 0 stayed where the potentials put them, and those tagged 2 moved as one body. The undoped stacks' and crystalline oxides' values were calculated beforehand in the DFT code, with the same PAW files. A threshold shift is the vacuum step of a blank, which is the same stack with a layer of HfO₂, less this stack's.", "check_against_measurements": "This method missed its check: for six elements, differences between mean shifts were 0.32 V off, where 0.25 was allowed and predicting no change gives 0.44. That supports a large change's direction, and not its size. The other quantities are unchecked. No measured shift was compared for Ca. Measured with Sc alone, in other stacks: −0.05 V for a whole film of its oxide, with fixed charge taken out (Adachi et al., ECS Transactions 11(4), 157, 2007).", "limits": "There is no silicon channel, gate metal or fixed charge, and the layer was put at the interface by hand. The potentials have no explicit long-range electrostatics. PET-MAD's energies favour large dipoles more than r²SCAN's do, so it probably exaggerates differences between layers. The slab's free faces can set its gap. The melt's height is fixed by an assumed volume for each oxide, which the added thickness mostly repeats.", "note": "This is one small glass. Its step scatters from glass to glass by 0.6 to 1.2 V, depending on the layer, so only the mean of many is a prediction. A state's shares are as the DFT code divides it among the atoms, and another division would give other shares.", "zero_of_the_shifts": "The blank only adds HfO₂ to HfO₂, which should shift nothing, yet its vacuum step lies 0.26 ± 0.05 V from that of the stack with no layer, for an unknown cause. So the zero of these shifts is unsure by about that much, and those from the blank were mostly more negative than the measured ones.", "threshold_shift_of_all_cells_V": {"mean": -0.64, "standard_error": 0.078, "cells": 128, "mean_from_the_stack_with_no_layer": -0.376}, "r2SCAN": {"vacuum_step_hafnia_less_silica_eV": -0.443, "slab_gap_eV": 3.89, "highest_filled_state_shares": {"O": 0.95, "Si": 0.05, "Hf": 0.0, "Ca": 0.0, "Sc": 0.0}, "lowest_empty_state_shares": {"O": 0.47, "Si": 0.01, "Hf": 0.27, "Ca": 0.23, "Sc": 0.03}, "threshold_shift_V": -0.011, "largest_force_left_eV_per_angstrom": 0.082, "dopants": {"Ca": {"effective_coordination_number": 4.94, "oxygen_bond_angstrom": 2.355, "share_of_its_oxygens_on_Si": 0.52, "share_of_its_oxygens_on_Hf": 0.56}, "Sc": {"effective_coordination_number": 5.23, "oxygen_bond_angstrom": 2.089, "share_of_its_oxygens_on_Si": 0.1, "share_of_its_oxygens_on_Hf": 0.9}}, "Si_O_Si_bridges": 44, "oxygens_on_one_Si": 8, "O_O_bonds": 0}, "structure_from_the_learned_potentials": {"cell_angstrom": [10.5, 10.5, 29.0], "elements": "O O Si Si Si O O O Si O O Si O O Si O Si O Si Si O O O O O Si O Si O O O O Si O Si Si O O Si O O O O Si O O O O O O Si O O Si O O O O O O Si O Si O Si Si O O O Si Si O O O O O O O Hf O O Hf O Hf O Hf Hf O Hf O Hf Hf O O Hf O O O Hf O O O O O O Hf O O Hf O O Hf O O Hf O Hf O Hf O Hf Hf Hf O Hf O Hf O O O Hf O O O O O O O O O Hf O O Hf O Ca Ca Ca O O O O O Ca Ca Sc O Sc O O Ca", "tags": "11100011100110011011101000011110000000100010011110101111001111101011100022111121112122111221121122212221122111211111211112212211121212112211111211111111111111111", "positions_angstrom": [[4.185, 9.113, 10.664], [9.61, 1.134, 10.379], [0.181, 5.379, 10.898], [5.177, 0.056, 7.014], [10.236, 8.836, 7.399], [8.065, 0.122, 8.713], [6.256, 2.503, 12.808], [1.669, 10.426, 10.828], [6.534, 0.908, 12.735], [1.141, 4.42, 7.793], [4.697, 5.555, 5.833], [10.455, 2.391, 10.965], [10.036, 0.69, 14.76], [2.021, 5.082, 5.428], [1.091, 3.98, 6.227], [0.18, 6.95, 13.985], [3.573, 8.532, 12.1], [6.965, 6.523, 6.976], [9.173, 10.168, 9.804], [4.818, 4.794, 9.628], [0.992, 6.057, 9.663], [5.476, 10.496, 8.576], [8.023, 6.94, 9.323], [4.266, 1.364, 6.614], [8.49, 2.088, 6.984], [3.159, 6.142, 5.959], [2.283, 10.496, 5.643], [4.926, 10.497, 10.143], [9.945, 3.923, 10.651], [1.478, 2.399, 10.391], [5.192, 6.172, 10.414], [9.384, 10.019, 6.604], [2.674, 8.983, 6.157], [4.204, 9.258, 6.734], [2.622, 1.268, 6.627], [8.585, 3.684, 6.64], [8.774, 4.814, 7.82], [2.877, 6.382, 7.546], [2.227, 1.006, 9.828], [6.706, 0.15, 6.407], [2.934, 7.616, 5.275], [1.292, 8.655, 6.988], [2.261, 7.561, 12.241], [8.154, 0.487, 7.135], [1.854, 2.555, 6.048], [8.602, 9.067, 10.897], [3.218, 4.707, 9.455], [8.161, 0.801, 12.996], [5.299, 3.602, 10.609], [9.471, 7.399, 7.207], [5.162, 3.557, 12.229], [7.084, 4.106, 6.049], [7.218, 7.035, 11.859], [9.326, 1.749, 13.776], [6.088, 0.34, 11.265], [4.786, 7.565, 12.65], [10.009, 3.853, 5.794], [5.543, 4.683, 8.197], [3.415, 9.748, 13.162], [2.442, 5.833, 14.43], [8.38, 7.448, 10.805], [3.749, 3.189, 12.852], [1.54, 6.418, 13.223], [2.164, 1.002, 8.186], [5.698, 6.468, 11.934], [2.068, 5.464, 8.609], [10.459, 2.176, 12.602], [3.827, 1.201, 10.219], [5.707, 5.047, 12.766], [8.352, 6.4, 7.839], [6.032, 5.204, 6.723], [10.206, 9.215, 8.98], [9.483, 3.385, 22.081], [1.977, 10.246, 21.462], [9.796, 1.648, 20.038], [8.638, 3.073, 14.419], [9.938, 10.408, 18.003], [10.235, 6.808, 17.808], [3.42, 8.646, 21.91], [7.71, 3.334, 17.872], [4.68, 1.526, 19.992], [9.082, 8.43, 18.428], [10.061, 8.729, 23.725], [6.031, 3.833, 20.804], [2.008, 1.651, 23.387], [3.188, 1.609, 21.724], [4.079, 10.154, 15.055], [5.168, 5.826, 20.829], [6.526, 6.935, 16.39], [4.237, 3.428, 21.876], [8.794, 1.466, 21.876], [0.738, 0.07, 19.77], [5.063, 7.055, 18.26], [6.918, 4.802, 22.621], [6.052, 0.142, 20.754], [2.72, 3.544, 17.741], [9.874, 7.079, 21.839], [7.32, 7.792, 23.652], [6.045, 6.666, 22.7], [0.253, 8.572, 19.678], [9.988, 10.22, 21.585], [1.612, 3.601, 21.587], [2.088, 8.697, 23.54], [7.193, 0.779, 19.062], [7.65, 6.763, 18.402], [0.734, 6.972, 23.3], [1.831, 6.861, 21.602], [2.04, 1.798, 19.895], [6.249, 7.524, 19.795], [2.611, 5.148, 19.784], [2.0, 5.076, 23.61], [4.257, 2.232, 18.078], [10.26, 3.338, 18.032], [5.259, 8.756, 16.296], [8.748, 1.651, 18.207], [6.92, 2.11, 21.353], [8.827, 5.289, 21.841], [2.126, 10.162, 18.364], [1.227, 3.585, 19.429], [4.909, 5.549, 16.256], [1.3, 6.888, 19.52], [3.131, 5.222, 21.901], [0.62, 3.434, 23.281], [7.915, 5.252, 16.265], [8.49, 8.589, 22.247], [10.003, 1.469, 23.568], [3.633, 8.879, 17.965], [10.435, 5.233, 19.881], [7.869, 4.569, 20.089], [7.487, 10.382, 22.244], [4.001, 5.388, 18.042], [10.024, 5.26, 23.622], [7.831, 8.856, 16.911], [5.504, 8.437, 21.463], [7.541, 6.881, 21.303], [5.438, 9.384, 19.102], [4.049, 6.812, 22.962], [4.415, 0.07, 22.148], [2.891, 1.241, 14.988], [4.421, 0.383, 17.193], [8.83, 4.99, 18.284], [7.918, 8.885, 20.015], [5.141, 3.938, 18.937], [0.795, 10.319, 23.174], [9.58, 6.494, 11.342], [1.323, 7.162, 15.942], [8.68, 5.769, 14.027], [3.612, 3.918, 14.977], [7.683, 1.135, 16.47], [2.504, 6.894, 17.822], [1.118, 5.196, 12.196], [7.327, 7.397, 14.693], [3.08, 8.202, 19.95], [1.2, 0.408, 16.296], [2.344, 1.287, 12.702], [6.408, 10.261, 17.4], [5.217, 2.799, 16.404], [7.156, 3.149, 15.988], [5.923, 0.114, 14.021], [2.616, 9.063, 16.012], [8.078, 9.583, 14.724]]}, "structure_after_r2SCAN": {"cell_angstrom": [10.5, 10.5, 29.0], "elements": "O O Si Si Si O O O Si O O Si O O Si O Si O Si Si O O O O O Si O Si O O O O Si O Si Si O O Si O O O O Si O O O O O O Si O O Si O O O O O O Si O Si O Si Si O O O Si Si O O O O O O O Hf O O Hf O Hf O Hf Hf O Hf O Hf Hf O O Hf O O O Hf O O O O O O Hf O O Hf O O Hf O O Hf O Hf O Hf O Hf Hf Hf O Hf O Hf O O O Hf O O O O O O O O O Hf O O Hf O Ca Ca Ca O O O O O Ca Ca Sc O Sc O O Ca", "tags": "11100011100110011011101000011110000000100010011110101111001111101011100022111121112122111221121122212221122111211111211112212211121212112211111211111111111111111", "positions_angstrom": [[4.324, 9.199, 10.625], [9.688, 1.222, 10.266], [0.214, 5.482, 10.855], [5.177, 0.056, 7.014], [10.236, 8.836, 7.399], [8.065, 0.122, 8.713], [6.351, 2.629, 12.771], [1.72, 10.527, 10.834], [6.748, 1.072, 12.613], [1.141, 4.42, 7.793], [4.697, 5.555, 5.833], [10.543, 2.502, 10.811], [10.334, 0.925, 14.541], [2.021, 5.082, 5.428], [1.091, 3.98, 6.227], [0.436, 7.19, 13.908], [3.7, 8.66, 12.052], [6.965, 6.523, 6.976], [9.216, 10.227, 9.785], [4.819, 4.842, 9.618], [1.006, 6.152, 9.61], [5.476, 10.496, 8.576], [8.056, 6.98, 9.309], [4.266, 1.364, 6.614], [8.49, 2.088, 6.984], [3.159, 6.142, 5.959], [2.283, 10.496, 5.643], [5.009, 10.601, 10.133], [10.007, 4.035, 10.536], [1.551, 2.498, 10.231], [5.164, 6.232, 10.394], [9.384, 10.019, 6.604], [2.674, 8.983, 6.157], [4.204, 9.258, 6.734], [2.622, 1.268, 6.627], [8.585, 3.684, 6.64], [8.774, 4.814, 7.82], [2.877, 6.382, 7.546], [2.292, 1.07, 9.809], [6.706, 0.15, 6.407], [2.934, 7.616, 5.275], [1.292, 8.655, 6.988], [2.39, 7.692, 12.095], [8.154, 0.487, 7.135], [1.854, 2.555, 6.048], [8.647, 9.145, 10.91], [3.217, 4.726, 9.467], [8.382, 1.054, 12.821], [5.377, 3.658, 10.56], [9.471, 7.399, 7.207], [5.233, 3.641, 12.172], [7.084, 4.106, 6.049], [7.228, 7.102, 11.777], [9.54, 1.988, 13.623], [6.227, 0.507, 11.168], [4.87, 7.668, 12.641], [10.009, 3.853, 5.794], [5.543, 4.683, 8.197], [3.592, 9.915, 13.065], [2.674, 5.96, 14.249], [8.405, 7.524, 10.776], [3.809, 3.286, 12.756], [1.715, 6.564, 13.102], [2.164, 1.002, 8.186], [5.722, 6.542, 11.896], [2.068, 5.464, 8.609], [10.642, 2.364, 12.434], [3.887, 1.28, 10.198], [5.73, 5.13, 12.726], [8.352, 6.4, 7.839], [6.032, 5.204, 6.723], [10.206, 9.215, 8.98], [10.028, 3.731, 21.803], [2.522, 10.591, 21.184], [10.406, 2.056, 19.748], [8.895, 3.349, 14.211], [10.421, 10.751, 17.751], [10.699, 7.128, 17.577], [3.964, 8.992, 21.633], [8.125, 3.654, 17.696], [5.201, 1.776, 19.728], [9.562, 8.783, 18.147], [10.606, 9.075, 23.448], [6.562, 4.159, 20.528], [2.552, 1.996, 23.109], [3.733, 1.955, 21.446], [4.428, 10.38, 14.894], [5.701, 6.161, 20.566], [6.924, 7.203, 16.163], [4.782, 3.773, 21.599], [9.339, 1.812, 21.599], [1.278, 0.416, 19.496], [5.531, 7.302, 18.034], [7.463, 5.147, 22.344], [6.606, 0.436, 20.475], [3.11, 3.903, 17.442], [10.419, 7.425, 21.562], [7.865, 8.138, 23.374], [6.59, 7.011, 22.423], [0.775, 8.93, 19.372], [10.533, 10.566, 21.308], [2.157, 3.947, 21.31], [2.633, 9.043, 23.263], [7.742, 1.061, 18.793], [8.129, 7.12, 18.117], [1.279, 7.318, 23.023], [2.376, 7.207, 21.324], [2.654, 2.18, 19.546], [6.753, 7.827, 19.525], [3.087, 5.473, 19.528], [2.545, 5.422, 23.332], [4.55, 2.46, 17.914], [10.704, 3.722, 17.728], [5.673, 9.002, 16.087], [9.228, 2.007, 17.928], [7.469, 2.443, 21.046], [9.372, 5.635, 21.564], [2.654, 10.542, 18.1], [1.668, 3.92, 19.167], [5.365, 5.804, 16.0], [1.774, 7.212, 19.288], [3.676, 5.568, 21.624], [1.164, 3.78, 23.004], [8.32, 5.525, 16.063], [9.035, 8.934, 21.969], [10.548, 1.814, 23.291], [4.132, 9.154, 17.736], [10.909, 5.571, 19.654], [8.363, 4.936, 19.822], [8.032, 10.728, 21.967], [4.448, 5.648, 17.79], [10.569, 5.605, 23.344], [8.311, 9.198, 16.613], [6.049, 8.783, 21.186], [8.081, 7.232, 21.027], [5.978, 9.673, 18.807], [4.594, 7.158, 22.684], [4.96, 0.415, 21.871], [3.209, 1.455, 14.866], [4.887, 0.649, 16.934], [9.277, 5.32, 18.018], [8.438, 9.228, 19.746], [5.512, 4.188, 18.732], [1.34, 10.664, 22.897], [9.612, 6.584, 11.337], [1.732, 7.366, 15.785], [9.043, 5.91, 13.884], [3.862, 4.083, 14.889], [8.114, 1.521, 16.23], [2.979, 7.19, 17.607], [1.164, 5.33, 12.146], [7.711, 7.602, 14.451], [3.603, 8.551, 19.691], [1.533, 0.552, 16.058], [2.428, 1.431, 12.668], [6.888, 10.603, 17.11], [5.545, 3.069, 16.258], [7.457, 3.476, 15.839], [6.25, 0.191, 13.872], [3.01, 9.271, 15.836], [8.501, 9.692, 14.386]]}, "run_times": ["melt and quench of 2 cells with the learned potential PET-MAD, 64 runs (161 atoms): 2,062 to 7,058 s each on 4 vCPUs (AMD EPYC, Intel Xeon).", "r²SCAN relaxation, 128 runs (161 atoms): 92 to 856 s each on 16 vCPUs (AMD EPYC, Intel Xeon).", "HSE06 single point, 4 runs (161 atoms): 427 to 442 s each on 16 vCPUs (AMD EPYC)."]}